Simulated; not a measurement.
{"formula": "Ba2MgH6", "space_group": "P-3m1", "property": "electric field gradients and quadrupole couplings", "method": {"name": "r²SCAN", "program": "dft", "known_error": "In our tests on 74 crystals, 83 quadrupole couplings of various elements lay typically 10% from the measured ones, and within 25% four times in five, though small ones can be far off."}, "notes": ["The gradients are for atoms at rest. Vzz is the tensor's principal value of largest size. A coupling is the size of eQVzz/h, for the isotope's tabulated quadrupole moment Q (Stone, IAEA, INDC(NDS)-0833, 2021).", "Our tests had no ²H.", "The remaining notes are on the crystal's structure and ground state.", "The gap in r²SCAN is typically 20 to 30% too narrow, by our tests."], "structure": {"cell": {"a": 5.694, "c": 4.519}, "sites": [["Ba", "2d", "1/3", "2/3", 0.2672], ["Mg", "1a", 0, 0, 0], ["H", "6i", 0.171, 0.829, 0.7751]], "relaxed_in": "r²SCAN", "starting_structure": "a calculated one from the Materials Project"}, "values": {"sites": {"Ba": {"Vzz_1e21_V_per_m2": -4.18, "asymmetry": 0.0, "isotope": "137Ba", "quadrupole_coupling_size_MHz": 23.8, "highest_NQR_line_MHz": 11.9}, "Mg": {"Vzz_1e21_V_per_m2": 0.79, "asymmetry": 0.0, "Vzz_axis": "along c", "isotope": "25Mg", "quadrupole_coupling_size_MHz": 3.8, "highest_NQR_line_MHz": 1.14}, "H": {"Vzz_1e21_V_per_m2": 0.26, "asymmetry": 0.25, "isotope": "2H", "quadrupole_coupling_size_MHz": 0.018, "highest_NQR_line_MHz": 0.015}}}, "ground_state": {"method": "r²SCAN", "program": "dft", "energy_above_hull_meV_per_atom": 0, "magnetic_order": "none"}, "run_times": {"this_property": ["r²SCAN single point with electric field gradients (9 atoms, 384 k-points): 6 s on 4 vCPUs (AMD EPYC)."]}}